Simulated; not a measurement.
{"series": "Responses to fields and strains: Al0.67Sc0.33N with 3n Ti on cation sites and n cation vacancies, in a cell of 48 formula units, stress-free", "what_changes": "the number n", "about": "These values are gathered from the members' own records, and the series may have further members that aren't given here. A pair of members is compared in the methods that have both. The methods disagree on it if two put it in opposite orders, each by more than any stated margin, and it's otherwise too close to tell if one is within that margin. Signs are counted likewise. A percentage is null where the mean size is within the margin. Agreement between methods doesn't show that they're right.", "quantities": [{"quantity": "the wurtzite phase's static permittivity along c", "methods_and_checks": ["DFT, for one domain at 0 K, from structures that the learned potential PET-MAD proposed. Each functional has its own relaxations. Against measurements, the static permittivity of stress-free cells in r²SCAN+rVV10 had errors of −35 to +15% (9 values) in AlN and its alloys."], "members": [{"member": "n = 0 (Al32Sc16N48)", "r²SCAN+rVV10": 12.93, "r²SCAN": 12.89, "PBEsol": 13.91, "LDA": 13.76, "HSE06": 12.78}, {"member": "n = 1 (Al28Sc16Ti3N48)", "r²SCAN+rVV10": 17.54, "r²SCAN": 17.63, "PBEsol": 19.4, "LDA": 19.39, "HSE06": 17.36}, {"member": "n = 2 (Al24Sc16Ti6N48)", "r²SCAN+rVV10": 20.15, "r²SCAN": 20.1, "HSE06": 20.02}, {"member": "n = 3 (Al20Sc16Ti9N48)", "r²SCAN+rVV10": 47.38, "r²SCAN": 34.76}], "agreement": {"margin": 0.05, "all methods": {"on_each_member's_sign": {"agree": 4, "disagree": 0}, "on_each_pair's_order": {"agree": 6, "disagree": 0}}, "r²SCAN against r²SCAN+rVV10": {"on_each_member's_sign": {"agree": 4, "disagree": 0}, "on_each_pair's_order": {"agree": 6, "disagree": 0}, "mean_difference": -3.16, "mean_absolute_difference_as_percent_of_the_mean_size": 13.1, "mean_absolute_difference_in_changes_between_members_as_percent_of_their_mean_size": 36.0}, "HSE06 against r²SCAN+rVV10": {"on_each_member's_sign": {"agree": 3, "disagree": 0}, "on_each_pair's_order": {"agree": 3, "disagree": 0}, "mean_difference": -0.153, "mean_absolute_difference_as_percent_of_the_mean_size": 0.9, "mean_absolute_difference_in_changes_between_members_as_percent_of_their_mean_size": 0.7}, "PBEsol against r²SCAN+rVV10": {"on_each_member's_sign": {"agree": 2, "disagree": 0}, "on_each_pair's_order": {"agree": 1, "disagree": 0}, "mean_difference": 1.42, "mean_absolute_difference_as_percent_of_the_mean_size": 9.3, "mean_absolute_difference_in_changes_between_members_as_percent_of_their_mean_size": 19.1}, "LDA against r²SCAN+rVV10": {"on_each_member's_sign": {"agree": 2, "disagree": 0}, "on_each_pair's_order": {"agree": 1, "disagree": 0}, "mean_difference": 1.34, "mean_absolute_difference_as_percent_of_the_mean_size": 8.8, "mean_absolute_difference_in_changes_between_members_as_percent_of_their_mean_size": 22.1}}}, {"quantity": "the wurtzite phase's e33, in C/m²", "methods_and_checks": ["DFT, for one domain at 0 K, from structures that the learned potential PET-MAD proposed. Each functional has its own relaxations. Against measurements, the constants e of stress-free cells in r²SCAN+rVV10 had errors of −13 to +24% (14 values) in AlN and its alloys."], "members": [{"member": "n = 0 (Al32Sc16N48)", "r²SCAN+rVV10": 2.52, "r²SCAN": 2.41, "PBEsol": 2.69, "LDA": 2.85, "HSE06": 2.53}, {"member": "n = 1 (Al28Sc16Ti3N48)", "r²SCAN+rVV10": 3.04, "r²SCAN": 2.89, "PBEsol": 3.5, "LDA": 3.77, "HSE06": 3.04}, {"member": "n = 2 (Al24Sc16Ti6N48)", "r²SCAN+rVV10": 3.58, "r²SCAN": 3.39, "HSE06": 3.56}, {"member": "n = 3 (Al20Sc16Ti9N48)", "r²SCAN+rVV10": 6.35, "r²SCAN": 5.53}], "agreement": {"margin": 0.015, "all methods": {"on_each_member's_sign": {"agree": 4, "disagree": 0}, "on_each_pair's_order": {"agree": 6, "disagree": 0}}, "r²SCAN against r²SCAN+rVV10": {"on_each_member's_sign": {"agree": 4, "disagree": 0}, "on_each_pair's_order": {"agree": 6, "disagree": 0}, "mean_difference": -0.317, "mean_absolute_difference_as_percent_of_the_mean_size": 8.2, "mean_absolute_difference_in_changes_between_members_as_percent_of_their_mean_size": 18.0}, "HSE06 against r²SCAN+rVV10": {"on_each_member's_sign": {"agree": 3, "disagree": 0}, "on_each_pair's_order": {"agree": 3, "disagree": 0}, "mean_difference": -0.00333, "mean_absolute_difference_as_percent_of_the_mean_size": 0.3, "mean_absolute_difference_in_changes_between_members_as_percent_of_their_mean_size": 2.8}, "PBEsol against r²SCAN+rVV10": {"on_each_member's_sign": {"agree": 2, "disagree": 0}, "on_each_pair's_order": {"agree": 1, "disagree": 0}, "mean_difference": 0.315, "mean_absolute_difference_as_percent_of_the_mean_size": 11.3, "mean_absolute_difference_in_changes_between_members_as_percent_of_their_mean_size": 55.8}, "LDA against r²SCAN+rVV10": {"on_each_member's_sign": {"agree": 2, "disagree": 0}, "on_each_pair's_order": {"agree": 1, "disagree": 0}, "mean_difference": 0.53, "mean_absolute_difference_as_percent_of_the_mean_size": 19.1, "mean_absolute_difference_in_changes_between_members_as_percent_of_their_mean_size": 76.9}}}, {"quantity": "the wurtzite phase's d33 with its plane clamped, in pm/V", "methods_and_checks": ["DFT, for one domain at 0 K, from structures that the learned potential PET-MAD proposed. Each functional has its own relaxations. Against measurements, the constants d of stress-free cells in r²SCAN+rVV10 had errors of −22 to +28% (9 values) in AlN and its alloys."], "members": [{"member": "n = 0 (Al32Sc16N48)", "r²SCAN+rVV10": 12.06, "r²SCAN": 11.32, "PBEsol": 14.52, "LDA": 15.29, "HSE06": 12.17}, {"member": "n = 1 (Al28Sc16Ti3N48)", "r²SCAN+rVV10": 18.0, "r²SCAN": 17.02, "PBEsol": 24.68, "LDA": 26.23, "HSE06": 18.5}, {"member": "n = 2 (Al24Sc16Ti6N48)", "r²SCAN+rVV10": 25.41, "r²SCAN": 22.88, "HSE06": 25.3}, {"member": "n = 3 (Al20Sc16Ti9N48)", "r²SCAN+rVV10": 52.51, "r²SCAN": 48.45}], "agreement": {"margin": 0.05, "all methods": {"on_each_member's_sign": {"agree": 4, "disagree": 0}, "on_each_pair's_order": {"agree": 6, "disagree": 0}}, "r²SCAN against r²SCAN+rVV10": {"on_each_member's_sign": {"agree": 4, "disagree": 0}, "on_each_pair's_order": {"agree": 6, "disagree": 0}, "mean_difference": -2.08, "mean_absolute_difference_as_percent_of_the_mean_size": 7.7, "mean_absolute_difference_in_changes_between_members_as_percent_of_their_mean_size": 8.9}, "HSE06 against r²SCAN+rVV10": {"on_each_member's_sign": {"agree": 3, "disagree": 0}, "on_each_pair's_order": {"agree": 3, "disagree": 0}, "mean_difference": 0.167, "mean_absolute_difference_as_percent_of_the_mean_size": 1.3, "mean_absolute_difference_in_changes_between_members_as_percent_of_their_mean_size": 4.6}, "PBEsol against r²SCAN+rVV10": {"on_each_member's_sign": {"agree": 2, "disagree": 0}, "on_each_pair's_order": {"agree": 1, "disagree": 0}, "mean_difference": 4.57, "mean_absolute_difference_as_percent_of_the_mean_size": 30.4, "mean_absolute_difference_in_changes_between_members_as_percent_of_their_mean_size": 71.0}, "LDA against r²SCAN+rVV10": {"on_each_member's_sign": {"agree": 2, "disagree": 0}, "on_each_pair's_order": {"agree": 1, "disagree": 0}, "mean_difference": 5.73, "mean_absolute_difference_as_percent_of_the_mean_size": 38.1, "mean_absolute_difference_in_changes_between_members_as_percent_of_their_mean_size": 84.2}}}, {"quantity": "the wurtzite phase's thickness coupling kt², in %", "methods_and_checks": ["DFT, for one domain at 0 K, from structures that the learned potential PET-MAD proposed. Each functional has its own relaxations. Against measurements, the coupling of stress-free cells in r²SCAN+rVV10 had errors of −4 to +94% (7 values) in AlN and its alloys."], "members": [{"member": "n = 0 (Al32Sc16N48)", "r²SCAN+rVV10": 21.0, "r²SCAN": 19.3, "PBEsol": 24.0, "LDA": 26.4, "HSE06": 21.4}, {"member": "n = 1 (Al28Sc16Ti3N48)", "r²SCAN+rVV10": 26.1, "r²SCAN": 24.0, "PBEsol": 33.4, "LDA": 36.6, "HSE06": 26.8}, {"member": "n = 2 (Al24Sc16Ti6N48)", "r²SCAN+rVV10": 33.8, "r²SCAN": 30.3, "HSE06": 33.7}, {"member": "n = 3 (Al20Sc16Ti9N48)", "r²SCAN+rVV10": 44.3, "r²SCAN": 46.5}], "agreement": {"margin": 0.15, "all methods": {"on_each_member's_sign": {"agree": 4, "disagree": 0}, "on_each_pair's_order": {"agree": 6, "disagree": 0}}, "r²SCAN against r²SCAN+rVV10": {"on_each_member's_sign": {"agree": 4, "disagree": 0}, "on_each_pair's_order": {"agree": 6, "disagree": 0}, "mean_difference": -1.27, "mean_absolute_difference_as_percent_of_the_mean_size": 7.6, "mean_absolute_difference_in_changes_between_members_as_percent_of_their_mean_size": 22.6}, "HSE06 against r²SCAN+rVV10": {"on_each_member's_sign": {"agree": 3, "disagree": 0}, "on_each_pair's_order": {"agree": 3, "disagree": 0}, "mean_difference": 0.333, "mean_absolute_difference_as_percent_of_the_mean_size": 1.5, "mean_absolute_difference_in_changes_between_members_as_percent_of_their_mean_size": 6.2}, "PBEsol against r²SCAN+rVV10": {"on_each_member's_sign": {"agree": 2, "disagree": 0}, "on_each_pair's_order": {"agree": 1, "disagree": 0}, "mean_difference": 5.15, "mean_absolute_difference_as_percent_of_the_mean_size": 21.9, "mean_absolute_difference_in_changes_between_members_as_percent_of_their_mean_size": 84.3}, "LDA against r²SCAN+rVV10": {"on_each_member's_sign": {"agree": 2, "disagree": 0}, "on_each_pair's_order": {"agree": 1, "disagree": 0}, "mean_difference": 7.95, "mean_absolute_difference_as_percent_of_the_mean_size": 33.8, "mean_absolute_difference_in_changes_between_members_as_percent_of_their_mean_size": 100.0}}}, {"quantity": "the wurtzite phase's C33, in GPa", "methods_and_checks": ["DFT, for one domain at 0 K, from structures that the learned potential PET-MAD proposed. Each functional has its own relaxations. Against measurements, the stiffness of stress-free cells in r²SCAN+rVV10 had errors of −16 to +14% (19 values) in AlN and its alloys."], "members": [{"member": "n = 0 (Al32Sc16N48)", "r²SCAN+rVV10": 209.0, "r²SCAN": 213.0, "PBEsol": 185.0, "LDA": 187.0, "HSE06": 208.0}, {"member": "n = 1 (Al28Sc16Ti3N48)", "r²SCAN+rVV10": 169.0, "r²SCAN": 170.0, "PBEsol": 142.0, "LDA": 144.0, "HSE06": 164.0}, {"member": "n = 2 (Al24Sc16Ti6N48)", "r²SCAN+rVV10": 141.0, "r²SCAN": 148.0, "HSE06": 141.0}, {"member": "n = 3 (Al20Sc16Ti9N48)", "r²SCAN+rVV10": 121.0, "r²SCAN": 114.0}], "agreement": {"margin": 1.5, "all methods": {"on_each_member's_sign": {"agree": 4, "disagree": 0}, "on_each_pair's_order": {"agree": 6, "disagree": 0}}, "r²SCAN against r²SCAN+rVV10": {"on_each_member's_sign": {"agree": 4, "disagree": 0}, "on_each_pair's_order": {"agree": 6, "disagree": 0}, "mean_difference": 1.25, "mean_absolute_difference_as_percent_of_the_mean_size": 3.0, "mean_absolute_difference_in_changes_between_members_as_percent_of_their_mean_size": 15.4}, "HSE06 against r²SCAN+rVV10": {"on_each_member's_sign": {"agree": 3, "disagree": 0}, "on_each_pair's_order": {"agree": 3, "disagree": 0}, "mean_difference": -2.0, "mean_absolute_difference_as_percent_of_the_mean_size": 1.2, "mean_absolute_difference_in_changes_between_members_as_percent_of_their_mean_size": 7.4}, "PBEsol against r²SCAN+rVV10": {"on_each_member's_sign": {"agree": 2, "disagree": 0}, "on_each_pair's_order": {"agree": 1, "disagree": 0}, "mean_difference": -25.5, "mean_absolute_difference_as_percent_of_the_mean_size": 13.5, "mean_absolute_difference_in_changes_between_members_as_percent_of_their_mean_size": 7.5}, "LDA against r²SCAN+rVV10": {"on_each_member's_sign": {"agree": 2, "disagree": 0}, "on_each_pair's_order": {"agree": 1, "disagree": 0}, "mean_difference": -23.5, "mean_absolute_difference_as_percent_of_the_mean_size": 12.4, "mean_absolute_difference_in_changes_between_members_as_percent_of_their_mean_size": 7.5}}}]}